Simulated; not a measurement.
{"formula": "RbAg3S2", "space_group": "C2/m", "property": "Bader charges", "method": {"name": "r²SCAN, with Bader's analysis of the density", "program": "our DFT code", "known_error": "In our tests on over 100 crystals, our DFT code's and VASP's mean charges of an element differed by 0.01 e in the median, and by about 0.3 e at most, in perchlorates, where our DFT code's match a calculation with all the electrons."}, "notes": ["A Bader charge is not an oxidation state: in a salt it's usually smaller, and in an alloy it also counts how the atoms share the space.", "Our own script averages the atoms' charges, and gives any maximum of the density on a bond between two like atoms of a non-metal or metalloid to those atoms.", "The remaining notes are on the crystal's structure and ground state.", "r²SCAN puts Cu's and Ag's filled d levels too high, so such a compound's gap is typically 0.6 to 1.1 eV too narrow, and can close."], "caution": "The crystal's structure or ground state is in some doubt; see the notes after the results.", "structure": {"cell": {"a": 16.073, "b": 4.298, "c": 8.858, "beta": 114.34}, "sites": [["Rb", "4i", 0.1329, 0, 0.0414], ["Ag", "4i", 0.0604, 0, 0.4054], ["Ag", "4i", 0.3111, 0, 0.5865], ["Ag", "4i", 0.4025, 0, 0.3493], ["S", "4i", 0.1967, 0, 0.704], ["S", "4i", 0.4805, 0, 0.773]], "relaxed_in": "r²SCAN", "starting_structure": "a calculated one from the Materials Project"}, "values": {"mean_charges_e": {"Rb": 0.82, "Ag": 0.3, "S": -0.86}, "mean_basin_volumes_Å3": {"Rb": 27.9, "Ag": 19.3, "S": 26.7}}, "ground_state": {"method": "r²SCAN", "program": "our DFT code", "energy_above_hull_meV_per_atom": 9, "magnetic_order": "none"}, "notes_on_the_results": {"notes": ["The remaining notes are on the crystal's structure and ground state.", "Another structure of this formula, one from OQMD in space group P-3m1, lies 6 meV per atom below the crystal."]}, "run_times": {"this_property": ["Our DFT code, r²SCAN single point with Bader charges (12 atoms, 144 k-points): 32 s on 4 vCPUs (AMD EPYC)."]}}